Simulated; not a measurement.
{"formula": "C11H8FeN4O7", "space_group": "P-1", "property": "orbital make-up of the electronic states", "method": {"name": "r²SCAN+rVV10, with Löwdin's projections of the states", "program": "our DFT code", "known_error": "In our tests on 61 crystals, our DFT code and VASP agreed within 0.05 eV on a centre and 1 point on a share nine times in ten, but another choice of orbitals often changes a share by 10 to 60% of itself, and typically moves a centre by 0.1 eV, or by 0.3 for an early metal's d and 0.7 for a metal's p."}, "notes": ["Our DFT code projects the states on free atoms' orbitals, made orthogonal by Löwdin's method, and our own script averages over energy, so counts and shares are approximate.", "A shell's centre is the mean energy of the middle 80% of its filled states, over all its element's atoms, and its marks are the means around their 10% and 90% points. Its count includes its share of the bonds, so a formally empty shell has one too.", "Energies are from the valence-band top, and states are counted down to −12 eV. A shell may have gaps between its marks, so its centre is a mean and needn't be a level. Weight in a distant band can pull a mark far out, and the centre too.", "The shares of the highest filled and the lowest empty state are means over any states that are degenerate with them. Those within 0.3 eV can differ, since a flatter band nearby can outweigh that state.", "The rest of the states lies in shells that aren't named, such as most elements' outer s, or in no orbital, as between the atoms. Most metals' empty p shells aren't projected on, so their neighbours' counts and shares take in part of that weight.", "The remaining notes are on the crystal's structure and ground state.", "Without a U, the gap in r²SCAN+rVV10 of a compound with moments on an open d shell can be several times too narrow.", "r²SCAN+rVV10 can choose the wrong magnetic order, or give one to a crystal that really has none."], "caution": "Some of these results are doubtful; see the notes after them.", "structure": {"cell": {"a": 6.767, "b": 10.901, "c": 10.954, "alpha": 108.14, "beta": 98.49, "gamma": 109.23}, "sites": [["Fe", "2i", 0.2138, 0.4133, 0.2178], ["C", "2i", 0.1005, 0.9697, 0.3489], ["C", "2i", 0.2107, 0.7847, 0.0291], ["C", "2i", 0.2112, 0.2064, 0.3665], ["C", "2i", 0.2265, 0.1137, 0.4282], ["C", "2i", 0.3545, 0.1629, 0.5585], ["C", "2i", 0.3806, 0.0746, 0.6313], ["C", "2i", 0.3872, 0.8782, 0.1411], ["C", "2i", 0.3995, 0.6926, 0.2292], ["C", "2i", 0.4639, 0.8334, 0.2372], ["C", "2i", 0.4584, 0.0194, 0.1529], ["C", "2i", 0.4853, 0.3062, 0.6453], ["O", "2i", 0.022, 0.4984, 0.3183], ["O", "2i", 0.2161, 0.6733, 0.5586], ["O", "2i", 0.2114, 0.4399, 0.8595], ["O", "2i", 0.2689, 0.5779, 0.1368], ["O", "2i", 0.289, 0.9454, 0.5873], ["O", "2i", 0.4162, 0.3511, 0.1129], ["O", "2i", 0.4907, 0.5825, 0.372], ["N", "2i", 0.0093, 0.1454, 0.723], ["N", "2i", 0.0606, 0.7125, 0.9371], ["N", "2i", 0.1931, 0.2789, 0.3115], ["N", "2i", 0.4977, 0.8688, 0.848], ["H", "2i", 0.0623, 0.4715, 0.7388], ["H", "2i", 0.094, 0.5749, 0.4115], ["H", "2i", 0.1547, 0.6367, 0.621], ["H", "2i", 0.1574, 0.3372, 0.8273], ["H", "2i", 0.2402, 0.7722, 0.5886], ["H", "2i", 0.1951, 0.4742, 0.9491], ["H", "2i", 0.4593, 0.2794, 0.1312], ["H", "2i", 0.4501, 0.5682, 0.874]], "relaxed_in": "r²SCAN+rVV10", "starting_structure": "a measured one from the Crystallography Open Database"}, "values": {"filled_shells": {"Fe 3d": {"electrons_per_atom": 6.1, "centre_eV": -3.65, "lower_mark_eV": -7.1, "upper_mark_eV": -0.7}, "C 2p": {"electrons_per_atom": 2.3, "centre_eV": -6.93, "lower_mark_eV": -11.4, "upper_mark_eV": -3.0}, "O 2p": {"electrons_per_atom": 4.9, "centre_eV": -5.88, "lower_mark_eV": -9.8, "upper_mark_eV": -2.9}, "N 2p": {"electrons_per_atom": 3.6, "centre_eV": -5.54, "lower_mark_eV": -7.9, "upper_mark_eV": -3.3}, "H 1s": {"electrons_per_atom": 0.4, "centre_eV": -9.35, "lower_mark_eV": -10.2, "upper_mark_eV": -6.6}}, "shares_within_0.3_eV_of_the_valence_band_top_percent": {"Fe 3d": 69, "C 2p": 21, "N 2p": 4, "O 2p": 4, "the rest": 2}, "shares_within_0.3_eV_of_the_conduction_band_bottom_percent": {"C 2p": 57, "N 2p": 18, "Fe 3d": 16, "O 2p": 8, "the rest": 2}, "shares_of_the_highest_filled_state_percent": {"Fe 3d": 75, "C 2p": 16, "O 2p": 4, "N 2p": 3, "the rest": 2}, "shares_of_the_lowest_empty_state_percent": {"C 2p": 50, "Fe 3d": 26, "N 2p": 15, "O 2p": 6, "the rest": 2}, "other_spins_edge_below_the_valence_band_top_eV": 1.01, "other_spins_edge_above_the_conduction_band_bottom_eV": 0.14, "top_and_bottom_have_opposite_spins": false}, "ground_state": {"method": "r²SCAN+rVV10", "program": "our DFT code", "energy_above_hull_meV_per_atom": 290, "magnetic_order": "ferromagnetic", "kind_of_order_is_decided_in_this_method": false}, "notes_on_the_results": {"notes": ["What a shell has below the lowest energy that is counted, as in the 2s bands of N, O and F, is left out, so its count can be short. That limit may run through a band here, so the marks and centres of C 2p and H 1s may depend on it.", "The remaining notes are on the crystal's structure and ground state.", "Its volume ends 5% smaller than in the measured structure from which it began. The calculation leaves out thermal and zero-point expansion.", "The magnetic order is undecided, since the lowest states are too close to rank with confidence."]}, "run_times": {"this_property": ["Our DFT code, r²SCAN+rVV10 single point with density of states (62 atoms, 96 k-points, 324-point k-mesh for the density of states, spin-polarised): 10 min on 16 vCPUs (AMD EPYC)."]}}